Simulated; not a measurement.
{"property": "adsorption energy", "adsorbate": "MeSO3H", "adsorbate_name": "methanesulfonic acid", "adsorbate_formula": "CH4O3S", "surface": "bare α-MoO₃(010)", "series": ["Adsorption of MeSO3H on bare oxides, changing the oxide"], "definition": "The energy of the slab with one adsorbate, less those of the relaxed clean slab and the free adsorbate, so that a negative one means binding. It has no zero-point, thermal or spin–orbit term.", "method": "Plane-wave PAW DFT, with a dipole correction and Gaussian smearing of 0.01 eV, extrapolated to none. r²SCAN+rVV10 relaxed the slabs at a cutoff of 570 eV with a shifted 2×2 mesh. rev-vdW-DF2, RPBE-D3, HSE06-D3 and ωB97M-V are self-consistent single points on those structures, at 510 eV (570 for ωB97M-V). D3 is the dftd3 library's, with zero damping for RPBE and Becke–Johnson damping for HSE06. The free adsorbate is in a box, at Γ, relaxed from a conformer that the learned potential OrbMol chose. The DFT code's cutoffs are the middle of a smooth edge, and its single points have its search for lower electronic states. The slab's runs have no spin, and that with the adsorbate was tested for a magnetic state.", "slab": "The slab was cut from the bulk crystal, with one double layer of octahedra, of which the lower Mo and two in three of their O are held. Its cell has 54 O and 18 Mo, and one adsorbate on one side, which is 0.77 per nm².", "search": "The learned potential PET-MAD with D3 and another learned potential proposed poses from 240 starts and 48 further moves. DFT took a few steps in 10 trials, and went on to relax 3. The search was for the whole molecule, and didn't look for its reactions, whose products may lie much lower. Starts were put in contact, so a barrier may lie between the gas and a structure here.", "known_errors": "Against 25 measured energies of small molecules on bare MgO, TiO₂ and ZnO, r²SCAN+rVV10 passed our check. It missed them by 0.12 eV on average (20% of their mean), always binding too strongly, and changes between like cases by 0.08 eV (23%). The other methods' errors in the energies were 9% in rev-vdW-DF2, 17% in RPBE-D3, 24% in HSE06-D3 and 19% in ωB97M-V. None of those adsorbates had S, so this case counts as unchecked. In 76 adsorptions of molecules on silicon and, less often, its oxide and nitride, mostly weak ones, the mean differences from our values corrected to CCSD(T) were 8% (0.05 eV) for r²SCAN+rVV10, 10% for rev-vdW-DF2, 12% for ωB97M-V, 15% for RPBE-D3 and 17% for HSE06-D3. In 70 random cases, two searches that were at least as thorough as this one differed by over 0.05 eV in five (by up to 1.2 eV, or about 50%), and in a sixth only one of them found a minimum with the molecule whole. So a lower structure is missed in a few per cent or more. In 25 cases, 1.3 to 2 times the area moved the energy by 0.02 eV on average (1%), and 0.19 at most. In 27 cases on nine crystalline faces, a slab half as thick again moved it by 0.01 eV on average (1%) and 0.08 at most, but on rutile TiO₂(110) the thickness moved it by up to 0.3 eV (12%).", "notes": ["The face's indices are those of the setting Pbnm. The slab is one sheet, which is too thin for a step that removes Mo."], "adsorption_energy_eV": {"r²SCAN+rVV10": -0.61, "rev-vdW-DF2": -0.45, "RPBE-D3": -0.44, "HSE06-D3": -0.56, "ωB97M-V": -0.6}, "agreement": "The 5 functionals agree on the sign. They span 0.17 eV, or 28% of r²SCAN+rVV10's value.", "log10_of_the_desorption_rate_per_s": {"about": "Only an estimate, which takes the binding energy for the barrier. Its prefactor of 1e16 per second is assumed, and could be off by two or three powers of ten. Each 0.1 eV of error in the energy is about another, and r²SCAN+rVV10 mostly binds too strongly, so the true rate is probably higher, and may lie outside the range. A reaction may come first.", "150 °C": {"r²SCAN+rVV10": 9, "range_over_the_functionals": [9, 11]}, "300 °C": {"r²SCAN+rVV10": 11, "range_over_the_functionals": [11, 12]}}, "in_r²SCAN+rVV10": {"geometry": {"about": "A bond here is a distance within 0.4 Å of the sum of two covalent radii, or 0.3 Å with H.", "binding": "No atom of it is within bonding distance of the surface. It donates 1 hydrogen bond.", "hydrogen_bonds_ang": [{"adsorbate O–H···O": 1.86}], "height_of_its_lowest_O_over_the_outermost_O_ang": 0.45, "its_most_changed_bonds_free_and_adsorbed_ang": {"S–O": [[1.607, 1.586], [1.424, 1.443], [1.432, 1.423]], "O–H": [[0.967, 0.978]]}, "largest_move_in_the_slab_but_for_H_ang": {"O": 0.18}, "shortest_distance_to_its_periodic_images_ang": 7.35}, "parts_of_the_energy_eV": {"straining_the_slab": 0.08, "straining_the_adsorbate": 0.02, "joining_the_two_in_those_shapes": -0.71}, "rVV10's_term_within_the_whole_eV": -0.28, "bader_charges_e": {"net_on_the_adsorbate's_atoms": 0.01, "at_its_closest_bonds_before_and_after": {"adsorbate H (which had bonds to 1 O)": [0.62, 0.64], "surface O (which had bonds to 1 Mo)": [-0.7, -0.78]}}, "dipole_of_the_free_adsorbate_debye": 3.8, "shift_of_the_vacuum_level_on_adsorption_eV": -0.33, "structure": {"about": "In Å, from the slab's nearest atom, with z along the outward normal.", "cell_ang": [[11.036, 0.0, 0.0], [0.0, 11.71, 0.0], [0.0, 0.0, 27.0]], "adsorbate": ["C 3.04 -1.40 2.72", "S 1.81 -2.30 1.84", "O 1.98 -2.06 0.42", "O 1.77 -3.64 2.34", "O 0.47 -1.59 2.29", "H 3.00 -0.36 2.42", "H 4.00 -1.84 2.46", "H 2.84 -1.51 3.78", "H 0.21 -0.96 1.58"], "nearest_atoms_of_the_slab": ["O 0.00 0.00 0.00", "O 3.88 0.03 -0.01", "O 3.95 -4.01 -0.02", "O -0.08 -4.01 -0.03", "O 3.81 -2.05 -1.87", "O 0.07 -2.06 -1.87", "O 1.93 -0.20 -2.16", "Mo 3.79 -3.79 -1.66", "O 1.94 -4.08 -2.15", "Mo 0.08 -3.79 -1.67", "Mo 0.09 0.10 -1.68", "Mo 3.79 0.11 -1.67"]}}, "orbital_levels_from_the_vacuum_eV": {"about": "A thin slab's edges differ from a thick crystal's, and may be those of either face. An empty level within 1.2 eV of the vacuum is left out.", "r²SCAN+rVV10": {"clean_slab_over_the_whole_zone": {"highest_filled": -8.9, "lowest_empty": -6.58}, "free_adsorbate": {"highest_filled": -7.95}, "clean_slab_on_the_mesh": {"highest_filled": -9.01, "lowest_empty": -6.4}, "with_the_adsorbate_on_the_mesh": {"highest_filled": -8.11, "lowest_empty": -6.06, "shares_of_those_on_the_adsorbate": [0.97, 0.0]}}, "HSE06": {"clean_slab_over_the_whole_zone": {"highest_filled": -9.62, "lowest_empty": -6.35}, "free_adsorbate": {"highest_filled": -8.87}, "clean_slab_on_the_mesh": {"highest_filled": -9.74, "lowest_empty": -6.15}, "with_the_adsorbate_on_the_mesh": {"highest_filled": -8.96, "lowest_empty": -5.82, "shares_of_those_on_the_adsorbate": [0.97, 0.0]}}}, "runs_below": "They are those on the slab with its adsorbate, and any that ran out of memory. The references' had like inputs, and are left out with their warnings. The first steps were stopped after six on purpose, which the DFT code can call a failure.", "run_times": ["relaxations with a learned potential, and not DFT (81 atoms): 70 s on one shared H100.", "search for poses with the learned potential PET-MAD-S 1.6.0 and D3 (81 atoms): 728 s on 16 vCPUs (Intel Xeon).", "r²SCAN+rVV10 first steps from several poses in the DFT code, 3 runs (81 atoms): 798 to 984 s each on 8 vCPUs (Intel Xeon).", "r²SCAN+rVV10 relaxation, 3 runs (81 atoms): 247 to 481 s each on 8 vCPUs (AMD EPYC, Intel Xeon).", "r²SCAN+rVV10 single point, 2 runs (81 atoms): 730 to 863 s each on 8 vCPUs (Intel Xeon).", "rev-vdW-DF2 and RPBE single points (81 atoms): 56 s on 8 vCPUs (AMD EPYC).", "run in the DFT code that needed more memory, 2 runs: 608 to 1,335 s each on 8 vCPUs (AMD EPYC, Intel Xeon).", "HSE06 single point (81 atoms): 542 s on 16 vCPUs (AMD EPYC).", "ωB97M-V single point (81 atoms): 1,302 s on 16 vCPUs (AMD EPYC)."]}